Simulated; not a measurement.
{"formula": "TmNiSb", "space_group": "F-43m", "property": "Raman spectrum", "method": {"name": "harmonic modes at Γ, from force constants, Born charges and Raman tensors by perturbation theory in r²SCAN, with Placzek's formula for a powder's areas at 532 nm and 300 K, off resonance", "program": "Our DFT code, with our own scripts for the modes, their symmetries and their areas", "known_error": "In our tests on 40 insulators, half of 110 measured Raman lines were met within 1.4%, and nine in ten within 7%; the line of largest area was the one that is measured strongest in 8 of 10 crystals (whose spectra we took from memory), and no efficiency was set against a measured one."}, "notes": ["Strongest means of largest area. Widths aren't calculated, and a narrow line may stand taller.", "Only a few kinds of bond are examined in naming a mode's motion, so it may also stretch others.", "Our tests of these vibrations against measurement had no crystal with a partly filled 4f shell in the core.", "The values leave out spin–orbit coupling.", "The remaining notes are on the crystal's structure and ground state.", "Tm is calculated as trivalent, with its 4f electrons held in the core, so their moment and levels are left out. Its PAW file is pslibrary's, regenerated with an added f projector that was set by agreement with VASP.", "Tm's empty 4f level may really lie below the conduction band, and narrow the gap.", "The ground state's values with spin–orbit coupling are our DFT code's without it, plus the changes that VASP finds in r²SCAN, since our DFT code can't add it with our PAW files that hold 4f electrons in the core."], "caution": "Some of these results are doubtful; see the notes after them.", "values": {"lines_allowed_by_symmetry": 2, "strongest_line_cm-1": 182, "strongest_line_percent_of_area": 88, "strongest_line_efficiency_1e-9_per_cm_per_sr": 10000, "total_efficiency_1e-9_per_cm_per_sr": 12000, "lines": [{"frequency_cm-1": 162, "symmetry": "T2", "area_percent_of_strongest": 14, "kinetic_energy_and_motion": "Sb 54%, Tm 45%"}, {"frequency_cm-1": 182, "symmetry": "T2", "area_percent_of_strongest": 100, "kinetic_energy_and_motion": "Ni 83%; stretches Ni–Sb"}], "optical_modes_by_where_symmetry_allows_them": {"Raman and infrared": "2T2"}, "mean_electronic_permittivity": 16.52}, "structure": {"cell": {"a": 6.247}, "sites": [["Tm", "4a", 0, 0, 0], ["Ni", "4c", 0.25, 0.25, 0.25], ["Sb", "4b", 0.5, 0.5, 0.5]], "relaxed_in": "r²SCAN", "starting_structure": "a measured one from the Crystallography Open Database"}, "ground_state": {"method": "r²SCAN", "program": "our DFT code", "energy_above_hull_meV_per_atom": 0, "magnetic_order_without_4f_moments": "none"}, "notes_on_the_results": {"notes": ["With a least direct gap of only 1.31 eV in r²SCAN, the Raman strengths are rough, and in our test a gap of 1.2 eV gave ZnO the wrong strongest line. They grow fast as a gap narrows, so any error in the gap shows in them, and a laser of 2.33 eV that is near the real gap, or above it, gives other strengths, by resonance.", "Polar modes are given at their transverse frequencies, with only the Raman area that is scattered within about 15 cm⁻¹ of those. Their longitudinal and oblique waves scatter at other frequencies, up to 197 cm⁻¹, and are left out of the lines, the total and the shares.", "A separate calculation of its harmonic spectrum, by frozen waves, found no imaginary mode at its own wavevectors.", "The remaining notes are on the crystal's structure and ground state.", "Without spin–orbit coupling, a narrow gap in r²SCAN of a compound of Sb, Te, Hg or Tl can be too wide as well as too narrow."]}, "run_times": {"this_property": ["Our DFT code, r²SCAN DFPT Γ-point phonons, permittivity and Born charges with their ground state (3 atoms, 7×7×7 k-mesh, 10×10×10 non-uniform k-mesh for the field's response in a reduced basis): 1.8 min on 4 vCPUs (AMD EPYC).", "Our DFT code, r²SCAN DFPT Raman tensors and χ⁽²⁾ with their ground state (3 atoms, 5×5×5 k-mesh, 8×8×8 non-uniform k-mesh for the field's response in a reduced basis): 1.8 min on 16 vCPUs (AMD EPYC).", "Together these used 36 vCPU-minutes."]}}